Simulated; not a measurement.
{"material": "amorphous SiO₂/largely crystalline HfO₂ with an oxide layer of 75% B and 25% Zr", "family": "dipole layers between amorphous silica and largely crystalline hafnia", "design": {"dopant": "B", "codopant": "Zr", "share": 25}, "added_cations_1e14_per_cm2": {"B": 5.44, "Zr": 1.81}, "method": "Learned potentials made this structure. NEP89 quenched the two films, and PET-MAD relaxed them, and then, with every mass set to 25 u, melted the middle of the stack at 5000 K, held it at 3200 K for 4.5 ps, cooled it to 1400 K in 9 ps and then to 100 K, and relaxed it. r²SCAN at 500 eV (PAW, Γ point, dipole correction) then relaxed it for up to 12 steps, towards 0.12 eV/Å. Atoms tagged 0 stayed where the potentials put them, and those tagged 2 moved as one body. The undoped stacks' and crystalline oxides' values were calculated beforehand in the DFT code, with the same PAW files. A threshold shift is the vacuum step of a blank, which is the same stack with a layer of HfO₂, less this stack's.", "check_against_measurements": "This method missed its check: for six elements, differences between mean shifts were 0.32 V off, where 0.25 was allowed and predicting no change gives 0.44. That supports a large change's direction, and not its size. The other quantities are unchecked. No measured shift was compared for B. No measured shift was compared for Zr.", "limits": "There is no silicon channel, gate metal or fixed charge, and the layer was put at the interface by hand. The potentials have no explicit long-range electrostatics. PET-MAD's energies favour large dipoles more than r²SCAN's do, so it probably exaggerates differences between layers. The slab's free faces can set its gap. The melt's height is fixed by an assumed volume for each oxide, which the added thickness mostly repeats.", "note": "This is one small glass. Its step scatters from glass to glass by 0.6 to 1.2 V, depending on the layer, so only the mean of many is a prediction. A state's shares are as the DFT code divides it among the atoms, and another division would give other shares.", "zero_of_the_shifts": "The blank only adds HfO₂ to HfO₂, which should shift nothing, yet its vacuum step lies 0.26 ± 0.05 V from that of the stack with no layer, for an unknown cause. So the zero of these shifts is unsure by about that much, and those from the blank were mostly more negative than the measured ones. This layer's mean shift is negative from the blank and positive from the stack with no layer, so the calculation doesn't show which way it moves a threshold.", "threshold_shift_of_all_cells_V": {"mean": -0.006, "standard_error": 0.083, "cells": 126, "mean_from_the_stack_with_no_layer": 0.252}, "r2SCAN": {"vacuum_step_hafnia_less_silica_eV": -2.089, "slab_gap_eV": 4.251, "highest_filled_state_shares": {"O": 0.94, "Si": 0.0, "Hf": 0.02, "B": 0.02, "Zr": 0.03}, "lowest_empty_state_shares": {"O": 0.4, "Si": 0.0, "Hf": 0.59, "B": 0.0, "Zr": 0.0}, "threshold_shift_V": 0.999, "largest_force_left_eV_per_angstrom": 0.099, "dopants": {"B": {"effective_coordination_number": 2.97, "oxygen_bond_angstrom": 1.369, "share_of_its_oxygens_on_Si": 0.25, "share_of_its_oxygens_on_Hf": 0.56}, "Zr": {"effective_coordination_number": 4.37, "oxygen_bond_angstrom": 2.022, "share_of_its_oxygens_on_Si": 0.11, "share_of_its_oxygens_on_Hf": 0.67}}, "Si_O_Si_bridges": 45, "oxygens_on_one_Si": 6, "O_O_bonds": 0}, "structure_from_the_learned_potentials": {"cell_angstrom": [10.5, 10.5, 29.0], "elements": "O O O Si O O Si Si O O O O O O Si O O Si Si O O O Si O O Si Si Si Si O O O Si Si O O O O O O O O O Si O Si O O O O O O Si Si Si O Si O Si O Si O O Si O Si Si O O O O O O O Hf Hf O O O Hf O O O Hf O Hf Hf O O O O Hf O Hf O O Hf O Hf O Hf O O Hf O Hf O O O O O O Hf O O O O Hf Hf Hf O O O O O Hf O Hf O O O Hf Hf Hf O O Hf O Hf O O O O O B B O O O O Zr B O O O B O O O O Zr B O O B", "tags": "010101000100110001111001111100000010100001110011001100111000000011110011212111122111122221111111211112222122122221112211222111121211211221221121111111111111111111111", "positions_angstrom": [[1.491, 1.993, 8.863], [2.505, 4.061, 10.442], [9.067, 2.102, 5.358], [4.902, 9.29, 12.883], [9.126, 8.83, 7.515], [2.154, 6.165, 12.016], [10.117, 4.784, 8.239], [3.852, 3.66, 6.526], [1.049, 8.034, 7.582], [5.318, 8.537, 9.953], [8.272, 7.332, 5.515], [5.706, 0.946, 8.084], [7.393, 2.027, 9.936], [0.24, 10.176, 8.932], [5.2, 6.271, 7.141], [8.322, 10.027, 5.32], [3.523, 3.583, 8.087], [0.676, 0.93, 9.803], [2.151, 4.573, 11.94], [0.616, 4.115, 12.238], [7.731, 7.658, 10.706], [2.605, 4.09, 5.614], [10.39, 8.672, 8.518], [1.683, 0.367, 10.942], [9.515, 6.159, 11.862], [8.5, 2.119, 11.135], [6.701, 8.89, 10.652], [9.844, 4.662, 11.392], [1.323, 4.971, 5.989], [8.034, 4.657, 5.711], [4.728, 7.453, 6.135], [4.507, 6.543, 8.588], [7.152, 0.854, 8.836], [3.943, 8.838, 6.431], [2.824, 7.92, 10.295], [4.949, 4.838, 6.437], [10.193, 4.721, 9.812], [9.481, 3.463, 7.535], [6.614, 1.457, 5.639], [8.233, 0.871, 7.617], [0.058, 4.29, 5.249], [7.375, 10.026, 9.729], [2.662, 1.995, 12.654], [4.024, 7.95, 9.232], [1.112, 4.947, 7.617], [1.286, 8.006, 5.969], [9.914, 1.648, 10.492], [3.725, 1.823, 10.212], [4.82, 10.1, 6.004], [6.773, 6.34, 7.402], [8.587, 3.687, 11.57], [10.175, 7.739, 9.806], [9.26, 3.594, 5.918], [5.319, 1.043, 6.494], [2.806, 2.888, 9.355], [1.522, 8.599, 12.562], [3.076, 0.986, 11.46], [9.29, 6.03, 7.6], [9.034, 8.709, 5.891], [0.013, 8.662, 5.241], [8.076, 6.075, 6.518], [2.578, 8.879, 5.581], [1.52, 6.485, 5.492], [8.101, 0.973, 5.994], [6.372, 9.272, 12.192], [2.647, 7.672, 11.891], [9.277, 7.578, 11.144], [9.658, 8.719, 12.222], [3.565, 8.89, 8.01], [4.25, 2.17, 6.098], [4.084, 10.415, 12.06], [8.219, 1.355, 12.525], [6.923, 5.416, 23.052], [6.453, 1.591, 15.086], [4.211, 5.654, 23.152], [4.667, 9.18, 19.453], [7.306, 8.019, 16.012], [4.713, 0.793, 16.872], [10.455, 1.655, 14.831], [4.328, 1.751, 23.192], [8.235, 0.302, 23.194], [4.063, 7.915, 12.651], [9.953, 3.634, 18.5], [9.47, 8.974, 19.372], [5.733, 9.003, 17.646], [6.992, 7.344, 22.366], [1.429, 3.61, 21.583], [5.289, 7.366, 23.585], [0.009, 3.534, 23.172], [1.27, 1.567, 18.258], [3.599, 0.686, 19.148], [1.498, 3.982, 17.962], [2.871, 8.897, 17.939], [2.811, 0.369, 17.324], [8.27, 1.408, 20.852], [5.281, 5.336, 17.42], [9.585, 9.124, 22.987], [2.56, 6.748, 20.111], [4.102, 5.299, 19.3], [8.078, 7.603, 18.902], [8.523, 2.356, 19.094], [8.052, 8.102, 23.759], [8.338, 6.227, 21.221], [9.201, 5.153, 22.746], [5.718, 2.0, 21.759], [5.192, 1.886, 18.706], [2.742, 2.16, 22.11], [4.921, 5.441, 21.337], [7.026, 2.069, 17.938], [2.357, 5.066, 22.589], [3.006, 0.043, 23.351], [8.51, 9.057, 21.277], [6.413, 3.922, 21.604], [7.865, 4.056, 20.066], [3.347, 9.452, 21.039], [2.351, 3.995, 19.8], [10.284, 6.813, 23.232], [4.2, 8.98, 22.822], [6.573, 7.045, 17.631], [6.232, 10.072, 15.955], [4.658, 3.701, 23.666], [5.519, 0.061, 23.312], [8.046, 3.341, 22.65], [0.834, 3.522, 16.055], [0.069, 7.394, 19.889], [9.142, 5.632, 19.382], [5.253, 3.602, 19.774], [9.412, 1.846, 22.529], [9.621, 6.548, 15.308], [0.233, 0.396, 23.139], [5.142, 7.129, 19.211], [9.33, 8.479, 15.754], [6.855, 0.161, 21.686], [1.617, 7.31, 18.412], [0.866, 10.156, 19.704], [2.904, 7.394, 23.048], [1.714, 0.264, 21.618], [5.421, 3.672, 15.728], [1.321, 6.871, 21.84], [5.826, 8.815, 21.419], [0.379, 1.899, 21.034], [0.033, 5.1, 21.082], [0.863, 8.84, 21.955], [6.03, 0.214, 19.735], [5.465, 2.532, 14.955], [0.438, 0.703, 18.896], [0.064, 9.081, 14.357], [2.093, 1.464, 15.807], [10.374, 8.58, 17.502], [3.237, 4.176, 13.11], [9.434, 4.847, 16.18], [3.509, 2.856, 13.294], [2.683, 5.715, 17.762], [0.274, 5.741, 17.886], [4.578, 2.347, 13.945], [0.263, 8.798, 13.055], [9.572, 0.576, 18.628], [8.061, 5.482, 17.575], [3.903, 3.434, 17.604], [8.247, 10.344, 15.564], [8.505, 1.646, 14.472], [0.971, 2.183, 15.525], [8.49, 3.546, 15.097], [5.107, 9.538, 14.459], [4.853, 4.151, 16.852]]}, "structure_after_r2SCAN": {"cell_angstrom": [10.5, 10.5, 29.0], "elements": "O O O Si O O Si Si O O O O O O Si O O Si Si O O O Si O O Si Si Si Si O O O Si Si O O O O O O O O O Si O Si O O O O O O Si Si Si O Si O Si O Si O O Si O Si Si O O O O O O O Hf Hf O O O Hf O O O Hf O Hf Hf O O O O Hf O Hf O O Hf O Hf O Hf O O Hf O Hf O O O O O O Hf O O O O Hf Hf Hf O O O O O Hf O Hf O O O Hf Hf Hf O O Hf O Hf O O O O O B B O O O O Zr B O O O B O O O O Zr B O O B", "tags": "010101000100110001111001111100000010100001110011001100111000000011110011212111122111122221111111211112222122122221112211222111121211211221221121111111111111111111111", "positions_angstrom": [[1.491, 1.993, 8.863], [2.508, 4.059, 10.441], [9.067, 2.102, 5.358], [4.878, 9.286, 12.854], [9.126, 8.83, 7.515], [2.141, 6.156, 12.03], [10.117, 4.784, 8.239], [3.852, 3.66, 6.526], [1.049, 8.034, 7.582], [5.332, 8.538, 9.943], [8.272, 7.332, 5.515], [5.706, 0.946, 8.084], [7.369, 2.069, 9.893], [0.219, 10.191, 8.897], [5.2, 6.271, 7.141], [8.322, 10.027, 5.32], [3.523, 3.583, 8.087], [0.652, 0.935, 9.781], [2.127, 4.566, 11.93], [0.592, 4.109, 12.215], [7.742, 7.672, 10.7], [2.605, 4.09, 5.614], [10.39, 8.672, 8.518], [1.648, 0.346, 10.913], [9.507, 6.168, 11.86], [8.474, 2.141, 11.088], [6.705, 8.895, 10.655], [9.825, 4.673, 11.382], [1.323, 4.971, 5.989], [8.034, 4.657, 5.711], [4.728, 7.453, 6.135], [4.507, 6.543, 8.588], [7.152, 0.854, 8.836], [3.943, 8.838, 6.431], [2.841, 7.9, 10.297], [4.949, 4.838, 6.437], [10.185, 4.728, 9.81], [9.481, 3.463, 7.535], [6.614, 1.457, 5.639], [8.233, 0.871, 7.617], [0.058, 4.29, 5.249], [7.38, 10.052, 9.761], [2.618, 1.954, 12.617], [4.033, 7.952, 9.227], [1.112, 4.947, 7.617], [1.286, 8.006, 5.969], [9.891, 1.663, 10.462], [3.711, 1.808, 10.197], [4.82, 10.1, 6.004], [6.773, 6.34, 7.402], [8.565, 3.702, 11.555], [10.193, 7.75, 9.815], [9.26, 3.594, 5.918], [5.319, 1.043, 6.494], [2.803, 2.886, 9.349], [1.542, 8.601, 12.552], [3.045, 0.956, 11.424], [9.29, 6.03, 7.6], [9.034, 8.709, 5.891], [0.013, 8.662, 5.241], [8.076, 6.075, 6.518], [2.578, 8.879, 5.581], [1.52, 6.485, 5.492], [8.101, 0.973, 5.994], [6.364, 9.252, 12.2], [2.653, 7.655, 11.887], [9.285, 7.589, 11.141], [9.67, 8.732, 12.218], [3.565, 8.89, 8.01], [4.25, 2.17, 6.098], [4.061, 10.374, 11.987], [8.154, 1.357, 12.455], [6.82, 5.583, 22.892], [6.44, 1.691, 15.03], [4.107, 5.82, 22.992], [4.563, 9.317, 19.302], [7.222, 8.161, 15.876], [4.639, 0.943, 16.757], [10.429, 1.805, 14.65], [4.224, 1.917, 23.031], [8.131, 0.468, 23.034], [4.066, 7.888, 12.658], [9.842, 3.782, 18.259], [9.376, 9.132, 19.226], [5.694, 9.159, 17.548], [6.889, 7.51, 22.206], [1.325, 3.776, 21.423], [5.186, 7.533, 23.425], [-0.095, 3.7, 23.011], [1.161, 1.731, 18.088], [3.475, 0.893, 19.005], [1.423, 4.141, 17.794], [2.808, 9.057, 17.805], [2.736, 0.531, 17.184], [8.169, 1.565, 20.694], [5.175, 5.495, 17.234], [9.482, 9.29, 22.827], [2.467, 6.915, 19.958], [4.002, 5.463, 19.137], [7.996, 7.764, 18.747], [8.447, 2.521, 18.94], [7.948, 8.268, 23.598], [8.234, 6.393, 21.061], [9.098, 5.32, 22.586], [5.615, 2.166, 21.598], [5.098, 2.043, 18.572], [2.638, 2.326, 21.95], [4.818, 5.607, 21.177], [6.94, 2.2, 17.823], [2.253, 5.232, 22.429], [2.902, 0.209, 23.191], [8.407, 9.223, 21.117], [6.309, 4.088, 21.444], [7.808, 4.205, 19.926], [3.243, 9.628, 20.882], [2.246, 4.17, 19.645], [10.181, 6.98, 23.072], [4.097, 9.146, 22.661], [6.487, 7.186, 17.477], [6.196, 10.198, 15.864], [4.555, 3.867, 23.506], [5.415, 0.227, 23.152], [7.942, 3.507, 22.49], [0.767, 3.681, 15.891], [-0.022, 7.566, 19.754], [9.048, 5.805, 19.232], [5.194, 3.788, 19.603], [9.309, 2.012, 22.368], [9.524, 6.655, 15.187], [0.13, 0.562, 22.979], [5.051, 7.275, 19.058], [9.269, 8.577, 15.629], [6.751, 0.327, 21.526], [1.523, 7.469, 18.255], [0.781, 10.323, 19.54], [2.801, 7.56, 22.887], [1.611, 0.43, 21.458], [5.34, 3.748, 15.625], [1.217, 7.037, 21.68], [5.722, 8.981, 21.258], [0.263, 2.076, 20.861], [-0.069, 5.262, 20.924], [0.759, 9.006, 21.794], [5.896, 0.376, 19.599], [5.408, 2.587, 14.896], [0.339, 0.861, 18.729], [0.094, 9.189, 14.32], [2.052, 1.651, 15.666], [10.299, 8.701, 17.369], [3.168, 4.135, 13.122], [9.339, 4.949, 16.07], [3.445, 2.814, 13.276], [2.592, 5.889, 17.6], [0.185, 5.893, 17.77], [4.52, 2.305, 13.914], [0.289, 8.843, 13.028], [9.474, 0.724, 18.469], [7.952, 5.629, 17.447], [3.787, 3.606, 17.467], [8.228, 10.453, 15.475], [8.48, 1.732, 14.377], [0.926, 2.352, 15.365], [8.43, 3.645, 14.982], [5.04, 9.612, 14.42], [4.754, 4.295, 16.707]]}, "run_times": ["melt and quench of 2 cells with the learned potential PET-MAD, 64 runs (165 atoms): 2,003 to 8,393 s each on 4 vCPUs (AMD EPYC, Intel Xeon).", "r²SCAN relaxation, 128 runs (165 atoms): 113 to 844 s each on 16 vCPUs (AMD EPYC, Intel Xeon).", "HSE06 single point, 4 runs (165 atoms): 447 to 680 s each on 16 vCPUs (AMD EPYC, Intel Xeon)."]}